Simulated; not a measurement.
{"formula": "DyCoSn", "space_group": "Pnma", "property": "magnetic moments under pressure", "method": {"name": "r²SCAN, from cells of slightly less and more volume with the shape and atoms relaxed, at 0 K", "program": "our DFT code", "known_error": "In our tests of r²SCAN on three strongly magnetic metals, the net moment's fall with pressure was within 12% of the measured one in two of them, but three times too small in YFe₂, and in 29 crystals whose d ln m/d ln V was 1 or more, another meta-GGA found no magnetic order in half, and typically differed by a factor of two in the rest; none of those tests used our PAW files with 4f in the core."}, "notes": ["The values leave out spin–orbit coupling.", "The remaining notes are on the crystal's structure and ground state.", "Dy is calculated as trivalent, with its 4f electrons held in the core, so their moment and levels are left out. Its PAW file is pslibrary's, regenerated with an added f projector that was set by agreement with VASP.", "r²SCAN puts the magnetic metals Cr, Fe and Co too low in energy beside many of their compounds, so one that has been made can seem unstable, most of all where that element is among its competing phases.", "A non-collinear magnetic order, of which none was calculated, may be lower.", "The ground state's values with spin–orbit coupling are our DFT code's without it, plus the changes that VASP finds in r²SCAN, since our DFT code can't add it with our PAW files that hold 4f electrons in the core.", "r²SCAN can give a metal moments that are too large, or that the real one lacks, and can choose the wrong order."], "caution": "The crystal's structure or ground state is in some doubt; see the notes after the results.", "values": {"log_moment_slope_with_log_volume": 1.13, "hydrostatic_bulk_modulus_GPa": 76.8}, "structure": {"cell": {"a": 7.344, "b": 4.584, "c": 7.437}, "sites": [["Dy", "4c", 0.024, 0.25, 0.2119], ["Co", "4c", 0.3429, 0.25, 0.9335], ["Sn", "4c", 0.2084, 0.25, 0.6026]], "relaxed_in": "r²SCAN", "starting_structure": "a calculated one from the Materials Project"}, "ground_state": {"method": "r²SCAN", "program": "our DFT code", "energy_above_hull_meV_per_atom": 51, "magnetic_order_without_4f_moments": "antiferromagnetic"}, "notes_on_the_results": {"notes": ["With 2% less and more volume (steps of 0.02 in ln V), and the shape and atoms relaxed, in the same magnetic order, the pressure changes by +1.58 and −1.49 GPa, which is a bulk modulus of 76.8 GPa. Each 1% of volume changes a by 0.34%, b by 0.23% and c by 0.43%.", "The integral of the spin density's size, which is 0.66 μB per atom, changes by −2.42% when squeezed and by +2.09% when stretched, so d ln m/d ln V is 1.13.", "The remaining notes are on the crystal's structure and ground state.", "Learned potentials relaxed some other structures of this formula and put them higher, and DFT didn't calculate them, so one may still be lower."]}, "run_times": {"this_property": ["Our DFT code, r²SCAN relaxation in a fixed cell, 8 runs (12 atoms, 350 k-points, spin-polarised): from 58 s (2 steps) to 2.9 min (4 steps) on 16 vCPUs, summing to 11 min."]}}